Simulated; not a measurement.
{"series": "Mo(N(CH3)2)4* + O* → Mo(CH3NCH2)(N(CH3)2)3* + OH*, on the clean faces of conductors", "what_changes": "the face", "about": "These values are gathered from the members' own records, and the series may have further members that aren't given here. A pair of members is compared in the methods that have both. The methods disagree on it if two put it in opposite orders, each by more than any stated margin, and it's otherwise too close to tell if one is within that margin. Signs are counted likewise. A percentage is null where the mean size is within the margin. Agreement between methods doesn't show that they're right.", "quantities": [{"quantity": "the reaction's energy, in eV", "methods_and_checks": ["Plane-wave PAW DFT. rev-vdW-DF2 made the structures and vibrations, from starts that learned potentials proposed, and r²SCAN+rVV10, optB88-vdW and RPBE are single points on those structures. optB88-vdW is close kin to rev-vdW-DF2, so their agreement shows little, and RPBE has no dispersion, so it binds large fragments too weakly. A star marks what is adsorbed. Each fragment is alone in its cell on a clean face, where a film that grows is crowded and rough. Energies are electronic, with no zero-point energy unless they say so. Against 9 binding energies of H, O and small molecules on Ru, Rh and Ir, derived from measurements, the mean absolute error was 0.33 eV (29% of the mean size) in rev-vdW-DF2, 0.49 (43%) in r²SCAN+rVV10, 0.33 (29%) in optB88-vdW and 0.29 (25%) in RPBE. In rev-vdW-DF2, all of them were too strong. RPBE's error is mostly that of NH₃ and two alkanes, which it binds too weakly or not at all. In rev-vdW-DF2, 7 differences between them of over 0.2 eV (0.61 on average) were 25% off, and 100% had the right sign. So rev-vdW-DF2 missed our pass mark (0.2 eV and 25%, with differences under 50% off and 85% right in sign). Trends between faces are barely tested. No measured case had a halogen, a precursor or a large ligand, or was on Mo or a compound. In all 26 whole reactions that were checked against tabulated enthalpies (of metal halides, carbonyls and RuO₄), all four methods put the way from the gaseous precursor to the film too far uphill, by a mean 1.6 to 1.9 eV a molecule (47% to 57% of the mean size). Their spread doesn't show this error, and how it's shared among the steps is unknown."], "members": [{"member": "Mo(110)", "rev-vdW-DF2": -0.09, "r²SCAN+rVV10": -0.13, "optB88-vdW": 0.04, "RPBE": -0.01}, {"member": "Mo(111)", "rev-vdW-DF2": -0.44, "r²SCAN+rVV10": -0.58, "optB88-vdW": -0.34, "RPBE": -0.38}, {"member": "Mo(321)", "rev-vdW-DF2": -0.01, "r²SCAN+rVV10": -0.05, "optB88-vdW": -0.03, "RPBE": -0.51}], "agreement": {"margin": 0.05, "all methods but RPBE": {"on_each_member's_sign": {"agree": 1, "disagree": 0, "too_close_to_tell": 2}, "on_each_pair's_order": {"agree": 2, "disagree": 1}}, "all methods": {"on_each_member's_sign": {"agree": 1, "disagree": 0, "too_close_to_tell": 2}, "on_each_pair's_order": {"agree": 1, "disagree": 2}}, "r²SCAN+rVV10 against rev-vdW-DF2": {"on_each_member's_sign": {"agree": 2, "disagree": 0, "too_close_to_tell": 1}, "on_each_pair's_order": {"agree": 3, "disagree": 0}, "mean_difference": -0.0733, "mean_absolute_difference_as_percent_of_the_mean_size": 40.7, "mean_absolute_difference_in_changes_between_members_as_percent_of_their_mean_size": 23.3}, "optB88-vdW against rev-vdW-DF2": {"on_each_member's_sign": {"agree": 1, "disagree": 0, "too_close_to_tell": 2}, "on_each_pair's_order": {"agree": 2, "disagree": 1}, "mean_difference": 0.07, "mean_absolute_difference_as_percent_of_the_mean_size": 46.3, "mean_absolute_difference_in_changes_between_members_as_percent_of_their_mean_size": 34.9}, "RPBE against rev-vdW-DF2": {"on_each_member's_sign": {"agree": 1, "disagree": 0, "too_close_to_tell": 2}, "on_each_pair's_order": {"agree": 1, "disagree": 2}, "mean_difference": -0.12, "mean_absolute_difference_as_percent_of_the_mean_size": 118.5, "mean_absolute_difference_in_changes_between_members_as_percent_of_their_mean_size": 134.9}}}, {"quantity": "the barrier, as the rise from the reactants to the highest of them, the top and the products, in eV", "methods_and_checks": ["Plane-wave PAW DFT. rev-vdW-DF2 made the structures and vibrations, from starts that learned potentials proposed, and r²SCAN+rVV10, optB88-vdW and RPBE are single points on those structures. optB88-vdW is close kin to rev-vdW-DF2, so their agreement shows little, and RPBE has no dispersion, so it binds large fragments too weakly. A star marks what is adsorbed. Each fragment is alone in its cell on a clean face, where a film that grows is crowded and rough. Energies are electronic, with no zero-point energy unless they say so. Against 15 barriers of small molecules on Ru, Rh, Ir and NiAl, derived from measurements (three are those of functionals that match molecular beams, one of them RPBE), the mean absolute error was 0.41 eV (46% of the mean size) in rev-vdW-DF2, 0.50 (55%) in r²SCAN+rVV10, 0.35 (39%) in optB88-vdW and 0.16 (18%) in RPBE. On average rev-vdW-DF2 put the 7 from the gas 0.56 eV (77%) too low, the 5 splittings on the surface 0.29 eV (31%) too low and the 3 recombinations 0.28 eV (22%) too high. In rev-vdW-DF2, 29 differences between them of over 0.2 eV (0.87 on average) were 58% off, and 86% had the right sign. So rev-vdW-DF2 missed our pass mark (0.2 eV and 25%, with differences under 50% off and 85% right in sign). RPBE met it. Trends between faces are barely tested. No measured case had a halogen, a precursor or a large ligand, or was on Mo or a silicide. In all 26 whole reactions that were checked against tabulated enthalpies (of metal halides, carbonyls and RuO₄), all four methods put the way from the gaseous precursor to the film too far uphill, by a mean 1.6 to 1.9 eV a molecule (47% to 57% of the mean size). Their spread doesn't show this error, and how it's shared among the steps is unknown."], "members": [{"member": "Mo(110)", "rev-vdW-DF2": 1.25, "r²SCAN+rVV10": 1.31, "optB88-vdW": 1.38, "RPBE": 1.34}, {"member": "Mo(111)", "rev-vdW-DF2": 0.73, "r²SCAN+rVV10": 0.69, "optB88-vdW": 0.71, "RPBE": 0.73}, {"member": "Mo(321)", "rev-vdW-DF2": 0.99, "r²SCAN+rVV10": 1.08, "optB88-vdW": 0.95, "RPBE": 0.64}], "agreement": {"margin": 0.05, "all methods but RPBE": {"on_each_member's_sign": {"agree": 3, "disagree": 0}, "on_each_pair's_order": {"agree": 3, "disagree": 0}}, "all methods": {"on_each_member's_sign": {"agree": 3, "disagree": 0}, "on_each_pair's_order": {"agree": 2, "disagree": 1}}, "r²SCAN+rVV10 against rev-vdW-DF2": {"on_each_member's_sign": {"agree": 3, "disagree": 0}, "on_each_pair's_order": {"agree": 3, "disagree": 0}, "mean_difference": 0.0367, "mean_absolute_difference_as_percent_of_the_mean_size": 6.4, "mean_absolute_difference_in_changes_between_members_as_percent_of_their_mean_size": 25.0}, "optB88-vdW against rev-vdW-DF2": {"on_each_member's_sign": {"agree": 3, "disagree": 0}, "on_each_pair's_order": {"agree": 3, "disagree": 0}, "mean_difference": 0.0233, "mean_absolute_difference_as_percent_of_the_mean_size": 6.4, "mean_absolute_difference_in_changes_between_members_as_percent_of_their_mean_size": 32.7}, "RPBE against rev-vdW-DF2": {"on_each_member's_sign": {"agree": 3, "disagree": 0}, "on_each_pair's_order": {"agree": 2, "disagree": 1}, "mean_difference": -0.0867, "mean_absolute_difference_as_percent_of_the_mean_size": 14.8, "mean_absolute_difference_in_changes_between_members_as_percent_of_their_mean_size": 84.6}}}]}